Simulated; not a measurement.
{"formula": "Rb3V2Cl9", "space_group": "P6_3/mmc", "property": "magnetocrystalline anisotropy and orbital moments", "method": {"name": "r²SCAN with spin–orbit coupling, in the projected form, by second variation", "program": "dft", "known_error": "Our tests hardly cover such a crystal, and so don't give its error. r²SCAN has no unique form for spins that can tilt. On 60 random magnets with small cells, in the DFT code but with older PAW data and coarser k-meshes, the spin–orbit part in its multicollinear form, which we trust less, differed from the projected form's by a median of 21%, and had the other sign for 6. In the projected form, second variation came within 10% of self-consistent runs for 56 of the 58 of those that had both."}, "notes": ["These values belong to the calculated collinear order, which may well not be the real one, and another order would have others.", "The anisotropy is for 0 K, and includes the dipolar energy. We haven't tested the orbital moments against measurements.", "The remaining notes are on the crystal's structure and ground state.", "In our tests on five chlorides and bromides, the gap in r²SCAN with a U was up to 1.5 eV too narrow.", "r²SCAN+U+rVV10 can choose the wrong magnetic order, or give one to a crystal that really has none."], "caution": "Some of these results are doubtful; see the notes after them.", "structure": {"cell": {"a": 6.968, "c": 17.472}, "sites": [["Rb", "2b", 0, 0, 0.25], ["Rb", "4f", "1/3", "2/3", 0.0755], ["V", "4f", "1/3", "2/3", 0.6564], ["Cl", "6h", 0.51, 0.02, 0.25], ["Cl", "12k", 0.1705, 0.341, 0.5883]], "relaxed_in": "r²SCAN+U+rVV10 (U = 1 eV on V)", "starting_structure": "a guess, made by putting other elements into another crystal's structure, and relaxing or resizing it with learned potentials"}, "values": {"anisotropy_constant_MJ_per_m3": -0.14, "anisotropy_energy_meV_per_magnetic_atom": -0.16, "easy_plane_at_right_angles_to": "c", "direction_is_clear_of_the_known_error": null, "spin_magnetisation_T": 0.13, "orbital_moments_μB": {"spins along c": {"V": -0.018}, "spins along a": {"V": -0.036}}}, "ground_state": {"method": "r²SCAN+U+rVV10", "program": "dft", "energy_above_hull_meV_per_atom": 0, "magnetic_order": "ferromagnetic", "kind_of_order_is_decided_in_this_method": false}, "notes_on_the_results": {"notes": ["These values may be far off, even in sign, since it is an insulator whose V has 2 of one spin's d orbitals, and none of the other's, over 80% full.", "Spin–orbit coupling is added to the collinear state by second variation. In r²SCAN the spin moments within atomic spheres are V 1.68 μB. This calculation leaves out the U, so its moments and gap differ from the ground state's. Without spin–orbit coupling, and on a rough k-mesh, the gap is about 0.5 eV.", "The spins come out lying in the plane at right angles to c. Along c they cost 0.157 meV per magnetic atom more, so K = −0.137 MJ/m³. In our tests on insulators semilocal functionals have missed by as much as this K, so which direction is easiest is in some doubt.", "In meV per magnetic atom, the energy along a less that along c is made of −0.164 from spin–orbit coupling in second variation and +0.007 from the dipolar fields between the atoms (without a sample's shape). Half the change in each element's spin–orbit energy is Rb +0.004, V −0.128, Cl −0.037. That splits what two elements cause together equally between them, and would add up to the first part if second order were exact.", "Orbital moments are means over a site's atoms, projected on orthogonalised (Löwdin) atomic orbitals, in second variation, and positive where parallel to the atom's spin.", "The anisotropy field 2|K|/M would be 2.71 T, but no field, magnetic hardness or energy product is given as a value where μ₀M is under 0.2 T.", "The dipolar part is summed over the spin density of the run without spin–orbit coupling. It leaves out each atom's field on itself, taking an atom to be all the points that lie nearest to it. With touching spheres as the atoms, it would be +0.005 meV per magnetic atom, in place of +0.007.", "In its projected form, r²SCAN sees the spin density only along the direction that is being tested, so a tilt of the spins away from that direction has no exchange field.", "The finest k-mesh has 256 points, with a smearing of 0.05 eV. The directions are compared by their free energies at that smearing. The PAW data and the cutoff, of 429 eV, are the defaults of the DFT code.", "The remaining notes are on the crystal's structure and ground state.", "The magnetic order is undecided, since the lowest states are too close to rank with confidence.", "The gap depends on the order: in r²SCAN+U+rVV10 and on the same k-points, another state, with opposed spins and no net moment, has a gap that is 0.20 eV wider."]}, "run_times": {"this_property": ["r²SCAN single point (28 atoms, 32 k-points, spin-polarised): 33 s on 8 vCPUs (Intel Xeon).", "NumPy and SciPy, dipolar sum over the spin density: 29 s on 8 vCPUs (Intel Xeon).", "r²SCAN single point with force-theorem magnetic anisotropy, continued from the converged state, 2 runs (28 atoms, 32 k-points, spin-polarised): 90 s and 3.2 min (256-point k-mesh for the non-self-consistent bands) on 8 vCPUs (Intel Xeon).", "Together these used 46 vCPU-minutes."]}}